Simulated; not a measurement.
{"series": "Ions by the loss of O from SbOClₙ, in the gas", "what_changes": "the number of Cl ligands, n", "about": "These values are gathered from the members' own records, and the series may have further members that aren't given here. A pair of members is compared in the methods that have both. The methods disagree on it if two put it in opposite orders, each by more than any stated margin, and it's otherwise too close to tell if one is within that margin. Signs are counted likewise. A percentage is null where the mean size is within the margin. Agreement between methods doesn't show that they're right.", "quantities": [{"quantity": "the threshold at 0 K of dissociative attachment, with the electron on what is lost, in eV", "methods_and_checks": ["A threshold is the least energy that an electron has to bring for the parts at rest, with no barrier or resonance calculated, and a negative one means that the step gives out energy. Single points in PySCF, in a triple-zeta basis with diffuse functions (quadruple zeta for CCSD(T)), on ωB97X-D3(BJ) structures, with a shared spin–orbit shift and, unless the value is vertical, zero-point energy. A member may never have been made. Each ion has the lowest form that any start reached. Other isomers weren't searched for, and may lie lower. Thresholds of attachment aren't checked against measurements."], "members": [{"member": "e⁻ + SbO → Sb + O⁻", "ωB97M-V": 2.63, "PBE0-D3(BJ)": 2.65, "r²SCAN-D4": 2.76, "B2GP-PLYP-D3(BJ)": 2.88, "CCSD(T)": 2.76}, {"member": "e⁻ + SbOCl → SbCl + O⁻", "ωB97M-V": 2.87, "PBE0-D3(BJ)": 2.9, "r²SCAN-D4": 3.03, "B2GP-PLYP-D3(BJ)": 3.15, "CCSD(T)": 3.15}, {"member": "e⁻ + SbOCl2 → SbCl2 + O⁻", "ωB97M-V": 1.47, "PBE0-D3(BJ)": 1.57, "r²SCAN-D4": 1.65, "B2GP-PLYP-D3(BJ)": 1.47, "CCSD(T)": 1.56}, {"member": "e⁻ + SbOCl3 → SbCl3 + O⁻", "note": "ωB97M-V is 0.36 eV from CCSD(T) for this value, so the main value is unsure.", "ωB97M-V": 0.71, "PBE0-D3(BJ)": 0.8, "r²SCAN-D4": 0.9, "B2GP-PLYP-D3(BJ)": 0.91, "CCSD(T)": 1.07}], "agreement": {"margin": 0.05, "all methods": {"on_each_member's_sign": {"agree": 4, "disagree": 0}, "on_each_pair's_order": {"agree": 6, "disagree": 0}}, "PBE0-D3(BJ) against ωB97M-V": {"on_each_member's_sign": {"agree": 4, "disagree": 0}, "on_each_pair's_order": {"agree": 6, "disagree": 0}, "mean_difference": 0.06, "mean_absolute_difference_as_percent_of_the_mean_size": 3.1, "mean_absolute_difference_in_changes_between_members_as_percent_of_their_mean_size": 3.9}, "r²SCAN-D4 against ωB97M-V": {"on_each_member's_sign": {"agree": 4, "disagree": 0}, "on_each_pair's_order": {"agree": 6, "disagree": 0}, "mean_difference": 0.165, "mean_absolute_difference_as_percent_of_the_mean_size": 8.6, "mean_absolute_difference_in_changes_between_members_as_percent_of_their_mean_size": 2.6}, "B2GP-PLYP-D3(BJ) against ωB97M-V": {"on_each_member's_sign": {"agree": 4, "disagree": 0}, "on_each_pair's_order": {"agree": 6, "disagree": 0}, "mean_difference": 0.182, "mean_absolute_difference_as_percent_of_the_mean_size": 9.5, "mean_absolute_difference_in_changes_between_members_as_percent_of_their_mean_size": 11.6}, "CCSD(T) against ωB97M-V": {"on_each_member's_sign": {"agree": 4, "disagree": 0}, "on_each_pair's_order": {"agree": 6, "disagree": 0}, "mean_difference": 0.215, "mean_absolute_difference_as_percent_of_the_mean_size": 11.2, "mean_absolute_difference_in_changes_between_members_as_percent_of_their_mean_size": 12.6}}}, {"quantity": "the threshold at 0 K of dissociative ionisation, in eV", "methods_and_checks": ["A threshold is the least energy that an electron has to bring for the parts at rest, with no barrier or resonance calculated, and a negative one means that the step gives out energy. Single points in PySCF, in a triple-zeta basis with diffuse functions (quadruple zeta for CCSD(T)), on ωB97X-D3(BJ) structures, with a shared spin–orbit shift and, unless the value is vertical, zero-point energy. A member may never have been made. Each ion has the lowest form that any start reached. Other isomers weren't searched for, and may lie lower. The check that follows covers only the members that are marked as within it. On 16 measured thresholds of dissociative ionisation (of halomethanes, three hydrides and three carbonyls), ωB97M-V is off by a mean of 0.25 eV (2.1%), which passes the limit of 3% that was set beforehand, as do its trends."], "members": [{"member": "e⁻ + SbO → Sb⁺ + O + 2 e⁻", "note": "One determinant may give only part of the spin–orbit lowering of the free Sb⁺, so thresholds that produce it may be too high.", "ωB97M-V": 12.68, "PBE0-D3(BJ)": 12.75, "r²SCAN-D4": 13.12, "B2GP-PLYP-D3(BJ)": 12.87, "CCSD(T)": 12.86}, {"member": "e⁻ + SbOCl → SbCl⁺ + O + 2 e⁻", "ωB97M-V": 12.69, "PBE0-D3(BJ)": 12.69, "r²SCAN-D4": 12.99, "B2GP-PLYP-D3(BJ)": 12.87, "CCSD(T)": 12.93}, {"member": "e⁻ + SbOCl2 → SbCl2⁺ + O + 2 e⁻", "ωB97M-V": 11.27, "PBE0-D3(BJ)": 11.26, "r²SCAN-D4": 11.47, "B2GP-PLYP-D3(BJ)": 11.13, "CCSD(T)": 11.23}], "agreement": {"margin": 0.05, "all methods": {"on_each_member's_sign": {"agree": 3, "disagree": 0}, "on_each_pair's_order": {"agree": 2, "disagree": 1}}, "PBE0-D3(BJ) against ωB97M-V": {"on_each_member's_sign": {"agree": 3, "disagree": 0}, "on_each_pair's_order": {"agree": 2, "disagree": 0, "too_close_to_tell": 1}, "mean_difference": 0.02, "mean_absolute_difference_as_percent_of_the_mean_size": 0.2, "mean_absolute_difference_in_changes_between_members_as_percent_of_their_mean_size": 5.6}, "r²SCAN-D4 against ωB97M-V": {"on_each_member's_sign": {"agree": 3, "disagree": 0}, "on_each_pair's_order": {"agree": 2, "disagree": 0, "too_close_to_tell": 1}, "mean_difference": 0.313, "mean_absolute_difference_as_percent_of_the_mean_size": 2.6, "mean_absolute_difference_in_changes_between_members_as_percent_of_their_mean_size": 16.9}, "B2GP-PLYP-D3(BJ) against ωB97M-V": {"on_each_member's_sign": {"agree": 3, "disagree": 0}, "on_each_pair's_order": {"agree": 2, "disagree": 0, "too_close_to_tell": 1}, "mean_difference": 0.0767, "mean_absolute_difference_as_percent_of_the_mean_size": 1.4, "mean_absolute_difference_in_changes_between_members_as_percent_of_their_mean_size": 23.2}, "CCSD(T) against ωB97M-V": {"on_each_member's_sign": {"agree": 3, "disagree": 0}, "on_each_pair's_order": {"agree": 2, "disagree": 0, "too_close_to_tell": 1}, "mean_difference": 0.127, "mean_absolute_difference_as_percent_of_the_mean_size": 1.3, "mean_absolute_difference_in_changes_between_members_as_percent_of_their_mean_size": 19.7}}}, {"quantity": "the threshold at 0 K of dissociative attachment, with the electron on what remains, in eV", "methods_and_checks": ["A threshold is the least energy that an electron has to bring for the parts at rest, with no barrier or resonance calculated, and a negative one means that the step gives out energy. Single points in PySCF, in a triple-zeta basis with diffuse functions (quadruple zeta for CCSD(T)), on ωB97X-D3(BJ) structures, with a shared spin–orbit shift and, unless the value is vertical, zero-point energy. A member may never have been made. Each ion has the lowest form that any start reached. Other isomers weren't searched for, and may lie lower. Thresholds of attachment aren't checked against measurements."], "members": [{"member": "e⁻ + SbO → Sb⁻ + O", "ωB97M-V": 3.03, "PBE0-D3(BJ)": 2.96, "r²SCAN-D4": 3.17, "B2GP-PLYP-D3(BJ)": 3.29, "CCSD(T)": 3.17}, {"member": "e⁻ + SbOCl → SbCl⁻ + O", "ωB97M-V": 2.78, "PBE0-D3(BJ)": 2.78, "r²SCAN-D4": 3.06, "B2GP-PLYP-D3(BJ)": 3.06, "CCSD(T)": 3.03}, {"member": "e⁻ + SbOCl2 → SbCl2⁻ + O", "note": "The methods disagree on the spin of SbCl2⁻: the triplet is lower in PBE0-D3(BJ) and r²SCAN-D4, by up to 0.10 eV. The relaxed SbCl2⁻ is taken as the singlet in every method.", "ωB97M-V": 1.05, "PBE0-D3(BJ)": 1.14, "r²SCAN-D4": 1.4, "B2GP-PLYP-D3(BJ)": 1.02, "CCSD(T)": 1.06}], "agreement": {"margin": 0.05, "all methods": {"on_each_member's_sign": {"agree": 3, "disagree": 0}, "on_each_pair's_order": {"agree": 3, "disagree": 0}}, "PBE0-D3(BJ) against ωB97M-V": {"on_each_member's_sign": {"agree": 3, "disagree": 0}, "on_each_pair's_order": {"agree": 3, "disagree": 0}, "mean_difference": 0.00667, "mean_absolute_difference_as_percent_of_the_mean_size": 2.3, "mean_absolute_difference_in_changes_between_members_as_percent_of_their_mean_size": 8.1}, "r²SCAN-D4 against ωB97M-V": {"on_each_member's_sign": {"agree": 3, "disagree": 0}, "on_each_pair's_order": {"agree": 3, "disagree": 0}, "mean_difference": 0.257, "mean_absolute_difference_as_percent_of_the_mean_size": 11.2, "mean_absolute_difference_in_changes_between_members_as_percent_of_their_mean_size": 10.6}, "B2GP-PLYP-D3(BJ) against ωB97M-V": {"on_each_member's_sign": {"agree": 3, "disagree": 0}, "on_each_pair's_order": {"agree": 3, "disagree": 0}, "mean_difference": 0.17, "mean_absolute_difference_as_percent_of_the_mean_size": 8.3, "mean_absolute_difference_in_changes_between_members_as_percent_of_their_mean_size": 15.7}, "CCSD(T) against ωB97M-V": {"on_each_member's_sign": {"agree": 3, "disagree": 0}, "on_each_pair's_order": {"agree": 3, "disagree": 0}, "mean_difference": 0.133, "mean_absolute_difference_as_percent_of_the_mean_size": 5.8, "mean_absolute_difference_in_changes_between_members_as_percent_of_their_mean_size": 12.1}}}]}